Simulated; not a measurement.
{"formula": "LaNi3CuAl", "space_group": "P2/m", "property": "orbital make-up of the electronic states", "method": {"name": "r²SCAN, with Löwdin's projections of the states", "program": "our DFT code", "known_error": "In our tests on 61 crystals, our DFT code and VASP agreed within 0.05 eV on a centre and 1 point on a share nine times in ten, but another choice of orbitals often changes a share by 10 to 60% of itself, and typically moves a centre by 0.1 eV, or by 0.3 for an early metal's d and 0.7 for a metal's p."}, "notes": ["Our DFT code projects the states on free atoms' orbitals, made orthogonal by Löwdin's method, and our own script averages over energy, so counts and shares are approximate.", "A shell's centre is the mean energy of the middle 80% of its filled states, over all its element's atoms, and its marks are the means around their 10% and 90% points. Its count includes its share of the bonds, so a formally empty shell has one too.", "Energies are from the Fermi level, and states are counted down to −12 eV, or −17 for La 5d and Al 3p. A shell may have gaps between its marks, so its centre is a mean and needn't be a level. Weight in a distant band can pull a mark far out, and the centre too.", "Densities of states are of both spins, and are converged to about 5%, except beside narrow peaks and in dips. Those at the Fermi level are averaged over about 0.1 eV, so beside a steep edge they take in its tail.", "The rest of the states lies in shells that aren't named, such as most elements' outer s, or in no orbital, as between the atoms. Most metals' empty p shells aren't projected on, so their neighbours' counts and shares take in part of that weight.", "The d shell of La is wide enough to take in part of the neighbours' states, so its weight in the filled states and at the Fermi level can be too high.", "The f shell of La is empty in the free atom, so its count is mixed in from other states, and its weight in the filled states and at the Fermi level depends much on the projection."], "caution": "The crystal's structure or ground state is in some doubt; see the notes after the results.", "structure": {"cell": {"a": 4.973, "b": 4.042, "c": 5.092, "beta": 118.11}, "sites": [["La", "1a", 0, 0, 0], ["Ni", "1f", 0, 0.5, 0.5], ["Ni", "2m", 0.3265, 0, 0.6568], ["Cu", "1e", 0.5, 0.5, 0], ["Al", "1h", 0.5, 0.5, 0.5]], "relaxed_in": "r²SCAN", "starting_structure": "a calculated one from the Materials Project"}, "values": {"filled_shells": {"La 5d": {"electrons_per_atom": 2.5, "centre_eV": -2.79, "lower_mark_eV": -5.8, "upper_mark_eV": -0.5}, "La 4f": {"electrons_per_atom": 0.2, "centre_eV": -1.99, "lower_mark_eV": -3.9, "upper_mark_eV": -0.5}, "Ni 3d": {"electrons_per_atom": 8.9, "centre_eV": -1.84, "lower_mark_eV": -3.3, "upper_mark_eV": -0.8}, "Cu 3d": {"electrons_per_atom": 9.7, "centre_eV": -3.41, "lower_mark_eV": -4.1, "upper_mark_eV": -2.0}, "Al 3p": {"electrons_per_atom": 2.5, "centre_eV": -3.43, "lower_mark_eV": -7.0, "upper_mark_eV": -0.9}}, "states_at_the_fermi_level_per_eV_per_atom": 0.7, "mean_states_per_eV_per_atom_in_ranges_from_the_fermi_level": {"−1.5 to 0 eV": 1.39, "−0.3 to 0 eV": 0.56, "0 to 0.3 eV": 0.63, "0 to 1.5 eV": 0.6}, "shares_at_the_fermi_level_percent": {"Ni 3d": 45, "La 5d": 19, "Al 3p": 11, "Cu 3d": 3, "La 4f": 1, "the rest": 20}, "states_at_the_fermi_level_per_eV_per_atom_of_its_element": {"La 5d": 0.81, "La 4f": 0.06, "Ni 3d": 0.63, "Cu 3d": 0.15, "Al 3p": 0.46}}, "ground_state": {"method": "r²SCAN", "program": "our DFT code", "energy_above_hull_meV_per_atom": 22, "magnetic_order": "none"}, "notes_on_the_results": {"notes": ["Within 1.5 eV of the Fermi level the density of states, per eV and atom and averaged over about 0.1 eV, is highest (2.82) at −1.00 eV. It stays above half of that from −2.83 to −0.73 eV, which reaches beyond those 1.5 eV. Within 1.5 eV of the Fermi level it is lowest (0.29) at −0.35 eV.", "The remaining notes are on the crystal's structure and ground state.", "Learned potentials relaxed some other structures of this formula and put them higher, and DFT didn't calculate them, so one may still be lower."]}, "run_times": {"this_property": ["Our DFT code, r²SCAN single point with density of states (6 atoms, 576 k-points, 3,600-point k-mesh for the density of states): 28 s on 16 vCPUs (AMD EPYC)."]}}